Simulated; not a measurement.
{"formula": "Ca3In3Al", "space_group": "C2/m", "property": "orbital make-up of the electronic states", "method": {"name": "r²SCAN, with Löwdin's projections of the states", "program": "our DFT code", "known_error": "In our tests on 61 crystals, our DFT code and VASP agreed within 0.05 eV on a centre and 1 point on a share nine times in ten, but another choice of orbitals often changes a share by 10 to 60% of itself, and typically moves a centre by 0.1 eV, or by 0.3 for an early metal's d and 0.7 for a metal's p."}, "notes": ["Our DFT code projects the states on free atoms' orbitals, made orthogonal by Löwdin's method, and our own script averages over energy, so counts and shares are approximate.", "A shell's centre is the mean energy of the middle 80% of its filled states, over all its element's atoms, and its marks are the means around their 10% and 90% points. Its count includes its share of the bonds, so a formally empty shell has one too.", "Energies are from the Fermi level, and states are counted down to −17 eV. A shell may have gaps between its marks, so its centre is a mean and needn't be a level. Weight in a distant band can pull a mark far out, and the centre too.", "Densities of states are of both spins, and are converged to about 5%, except beside narrow peaks and in dips. Those at the Fermi level are averaged over about 0.1 eV, so beside a steep edge they take in its tail.", "The rest of the states lies in shells that aren't named, such as most elements' outer s, or in no orbital, as between the atoms. Most metals' empty p shells aren't projected on, so their neighbours' counts and shares take in part of that weight.", "The empty d shell of Ca is projected on for the shares, and not for the counts.", "The d shell of Ca is wide enough to take in part of the neighbours' states, so its weight at the Fermi level can be too high.", "These states are calculated without spin–orbit coupling, which would split In 5p."], "structure": {"cell": {"a": 11.631, "b": 4.594, "c": 15.821, "beta": 109.52}, "sites": [["Ca", "4i", 0.0287, 0, 0.3839], ["Ca", "4i", 0.1055, 0, 0.9217], ["Ca", "4i", 0.2424, 0, 0.2306], ["In", "4i", 0.3623, 0, 0.4601], ["In", "4i", 0.387, 0, 0.923], ["In", "4i", 0.4695, 0, 0.7652], ["Al", "4i", 0.265, 0, 0.6094]], "relaxed_in": "r²SCAN", "starting_structure": "a calculated one from the Alexandria database"}, "values": {"filled_shells": {"In 5s": {"electrons_per_atom": 1.3, "centre_eV": -5.47, "lower_mark_eV": -7.5, "upper_mark_eV": -2.2}, "In 5p": {"electrons_per_atom": 2.8, "centre_eV": -1.82, "lower_mark_eV": -5.2, "upper_mark_eV": -0.3}, "Al 3p": {"electrons_per_atom": 2.5, "centre_eV": -2.64, "lower_mark_eV": -6.5, "upper_mark_eV": -0.6}}, "states_at_the_fermi_level_per_eV_per_atom": 0.52, "mean_states_per_eV_per_atom_in_ranges_from_the_fermi_level": {"−1.5 to 0 eV": 0.58, "−0.3 to 0 eV": 0.5, "0 to 0.3 eV": 0.42, "0 to 1.5 eV": 0.51}, "shares_at_the_fermi_level_percent": {"In 5p": 51, "Ca 3d": 34, "Al 3p": 7, "In 5s": 3, "the rest": 5}, "states_at_the_fermi_level_per_eV_per_atom_of_its_element": {"Ca 3d": 0.41, "In 5s": 0.036, "In 5p": 0.63, "Al 3p": 0.26}}, "ground_state": {"method": "r²SCAN", "program": "our DFT code", "energy_above_hull_meV_per_atom": 44, "magnetic_order": "none"}, "notes_on_the_results": {"notes": ["Within 1.5 eV of the Fermi level the density of states, per eV and atom and averaged over about 0.1 eV, is highest (0.75) at +1.00 eV. Within 1.5 eV of the Fermi level it is lowest (0.30) at +0.40 eV."]}, "run_times": {"this_property": ["Our DFT code, r²SCAN single point with density of states, 2 runs (14 atoms, 9×9×9 k-mesh, 16×16×16 k-mesh for the density of states): 3.8 to 4.2 min each on 16 vCPUs (AMD EPYC).", "Of these, the runs added for the analysis of the shells (methods run: r²SCAN) used 61 vCPU-minutes.", "Of these, the runs added for the analysis of the Fermi level (methods run: r²SCAN) used 67 vCPU-minutes.", "A calculation may also rest on runs that weren't added for it."]}}